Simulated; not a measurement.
{"formula": "Ca3Ga9Ge2", "space_group": "Immm", "property": "electric field gradients and quadrupole couplings", "method": {"name": "r²SCAN", "program": "dft", "known_error": "In our tests on 74 crystals, 83 quadrupole couplings of various elements lay typically 10% from the measured ones, and within 25% four times in five, though small ones can be far off."}, "notes": ["The gradients are for atoms at rest. Vzz is the tensor's principal value of largest size. A coupling is the size of eQVzz/h, for the isotope's tabulated quadrupole moment Q (Stone, IAEA, INDC(NDS)-0833, 2021). A site's number counts its element's sites in the structure's order."], "caution": "Some of these results are doubtful; see the notes after them.", "structure": {"cell": {"a": 4.365, "b": 9.934, "c": 12.912}, "sites": [["Ca", "2a", 0, 0, 0], ["Ca", "4i", 0, 0, 0.3182], ["Ga", "2d", 0.5, 0, 0.5], ["Ga", "8l", 0, 0.2702, 0.1497], ["Ga", "8l", 0, 0.3741, 0.3369], ["Ge", "4h", 0, 0.2164, 0.5]], "relaxed_in": "r²SCAN", "starting_structure": "a calculated one from the Alexandria database"}, "values": {"sites": {"Ca1": {"Vzz_1e21_V_per_m2": -0.79, "asymmetry": 0.33, "isotope": "43Ca", "quadrupole_coupling_size_MHz": 0.777, "highest_NQR_line_MHz": 0.165}, "Ca2": {"Vzz_1e21_V_per_m2": 0.61, "asymmetry": 0.88, "isotope": "43Ca", "quadrupole_coupling_size_MHz": 0.605, "highest_NQR_line_MHz": 0.119}, "Ga1": {"Vzz_1e21_V_per_m2": -5.63, "asymmetry": 0.17, "Vzz_axis": "along c", "isotope": "69Ga", "quadrupole_coupling_size_MHz": 23.3, "highest_NQR_line_MHz": 11.7}, "Ga2": {"Vzz_1e21_V_per_m2": -4.9, "asymmetry": 0.68, "Vzz_axis": "at 58° to its shortest bond (to Ga)", "isotope": "69Ga", "quadrupole_coupling_size_MHz": 20.3, "highest_NQR_line_MHz": 10.9}, "Ga3": {"Vzz_1e21_V_per_m2": 2.31, "asymmetry": 0.17, "Vzz_axis": "towards a neighbouring Ge", "isotope": "69Ga", "quadrupole_coupling_size_MHz": 9.55, "highest_NQR_line_MHz": 4.8}, "Ge": {"Vzz_1e21_V_per_m2": -7.25, "asymmetry": 0.43, "isotope": "73Ge", "quadrupole_coupling_size_MHz": 34.3, "highest_NQR_line_MHz": 5.64}}}, "ground_state": {"method": "r²SCAN", "program": "dft", "energy_above_hull_meV_per_atom": 100, "magnetic_order": "none"}, "notes_on_the_results": {"notes": ["At Ga3, a coarser mesh of k-points changes the gradient by 7%.", "By Löwdin's projections, Ga1's p orbital along the axis of Vzz holds 0.72 electrons, and the two across it 0.57 each on average; Ga2's p orbital along the axis of Vzz holds 0.79 electrons, and the two across it 0.63 each on average; Ga3's p orbital along the axis of Vzz holds 0.70 electrons, and the two across it 0.78 each on average. These counts move charge from anions to cations, so they compare only between sites with like neighbours, and to about 0.03 electron. In our tests an imbalance of under 0.2 electron followed the gradient poorly.", "At Ca1, Ca2 and Ge, a coarser mesh of k-points may change the gradient by up to a quarter, or by 0.04 × 10²¹ V/m² where it is small.", "Where the asymmetry is near 1, Vzz's sign and axis say little."]}, "run_times": {"this_property": ["r²SCAN single point with electric field gradients, 2 runs (14 atoms): 11 s (324 k-points) and 20 s (675 k-points) on 16 vCPUs (AMD EPYC).", "r²SCAN single point (14 atoms, 324 k-points): 16 s on 16 vCPUs (AMD EPYC).", "Together these used 13 vCPU-minutes."]}}